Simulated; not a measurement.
{"formula": "Ir2MnGa", "space_group": "P4/mmm", "property": "Mössbauer parameters", "of": {"nucleus": "193Ir"}, "method": {"name": "r²SCAN", "program": "dft", "known_error": "These runs use the DFT code's usual PAW data, as the ground state did."}, "notes": ["The hyperfine field rests on the calculated magnetic order, leaves out its orbital and dipolar parts, which can be as large, and isn't given as a value. It has hardly been tested at this nucleus, and may be several times off.", "Spin–orbit coupling is left out, which can move the gradients at and beside Ir. In our tests it moved some heavy elements' by next to nothing, and Bi's in Bi₂Se₃ by over half.", "The gradients are those of the magnetic state, whose order, uneven filling of the orbitals or slight distortion can give a site a gradient or an asymmetry that the structure's symmetry forbids.", "Where the asymmetry is near 1, the signs and Vzz's axis say little.", "A range runs over a site's atoms, which the magnetic state makes differ.", "The remaining notes are on the crystal's structure and ground state.", "A non-collinear magnetic order, of which none was calculated, may be lower.", "r²SCAN can give a metal moments that are too large, or that the real one lacks, and can choose the wrong order."], "caution": "The crystal's structure or ground state is in some doubt; see the notes after the results.", "structure": {"cell": {"a": 4.262, "c": 3.055}, "sites": [["Ir", "2e", 0, 0.5, 0.5], ["Mn", "1a", 0, 0, 0], ["Ga", "1c", 0.5, 0.5, 0]], "relaxed_in": "r²SCAN", "starting_structure": "a calculated one from the Open Quantum Materials Database"}, "values": {"sites": {"Ir": {"isomer_shift_mm_per_s": {"from": -0.79, "to": -0.6}, "quadrupole_splitting_mm_per_s": {"from": -1.09, "to": -0.76}, "Vzz_1e21_V_per_m2": {"from": -6.25, "to": -4.84}, "asymmetry": {"from": 0.31, "to": 0.92}, "Vzz_axis": "at right angles to c", "contact_hyperfine_field_T": null}}}, "ground_state": {"method": "r²SCAN", "program": "dft", "energy_above_hull_meV_per_atom": 22, "magnetic_order": "antiferromagnetic"}, "notes_on_the_results": {"notes": ["The parameters are for atoms at rest. Velocities are for the γ ray of 73 keV. The splitting has the sign of eQVzz, for the ground level's tabulated quadrupole moment Q of +751 mb (Stone, IAEA, INDC(NDS)-0833, 2021).", "At Ir the calculation gives a contact hyperfine field of size 0.0 to 90.6 T.", "By Löwdin's projections in the DFT code, Ir's d orbitals hold 8.13 electrons, and dxy + dx²−y² − (dxz + dyz)/2 − dz² is +0.03, with z along the axis of Vzz. These counts move charge from anions to cations, so they compare only between sites with like neighbours, and to about 0.03 electron. A positive imbalance makes Vzz more positive, but uneven p orbitals, which aren't counted, often outweigh it.", "The isomer shift is against Ir metal, from the density at the nucleus by a straight line that is fitted to the measured shifts of 7 sites. So few sites make the known error itself unsure, and five of them are complex ions, which we calculated in salts of our own choice.", "The remaining notes are on the crystal's structure and ground state.", "The crystal lies 22 meV per atom above another structure of this formula, one from the Materials Project in space group Fm-3m.", "In its magnetic order, a distortion shifts atoms by up to 0.02 Å, which is averaged out in the structure that is given."]}, "run_times": {"this_property": ["r²SCAN single point with electric field gradients (16 atoms, 864 k-points, spin-polarised): 2.0 min on 16 vCPUs (Intel Xeon).", "r²SCAN single point with electric field gradients on a coarser k-mesh as a check (16 atoms, 384 k-points, spin-polarised): 77 s on 16 vCPUs (Intel Xeon).", "r²SCAN single point (16 atoms, 1,024 k-points, spin-polarised): 4.7 min on 16 vCPUs (Intel Xeon).", "Together these used 2.1 vCPU-hours."]}}